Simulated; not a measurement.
{"formula": "Sr2PdHfO6", "space_group": "Fm-3m", "property": "band gap", "method": {"name": "HSE06, without phonons or spin–orbit coupling, but for the values that name the coupling", "program": "dft", "known_error": "We have no test on such crystals, and in our tests on nine compounds of Pd, Pt or Ir without moments, none an oxide, fluoride or chloride, HSE06 missed the measured gap by 0.3 eV on average, either way."}, "notes": ["If this gap lies between the filled and the empty d levels of Pd, excitations within that shell can absorb light far below it.", "The change that spin–orbit coupling makes to the gap is from HSE06 made self-consistent with it."], "structure": {"cell": {"a": 8.019}, "sites": [["Sr", "8c", 0.25, 0.25, 0.25], ["Pd", "4a", 0, 0, 0], ["Hf", "4b", 0.5, 0.5, 0.5], ["O", "24e", 0.246, 0, 0]], "relaxed_in": "r²SCAN", "starting_structure": "a calculated one from the Alexandria database"}, "values": {"band_gap_eV": 3.23, "gap_type": "direct", "valence_top_at": "X", "conduction_bottom_at": "X", "least_direct_gap_eV": 3.23, "band_gap_with_spin_orbit_eV": 3.19, "least_direct_gap_with_spin_orbit_eV": 3.19}, "ground_state": {"method": "r²SCAN", "program": "dft", "energy_above_hull_meV_per_atom": 14, "band_gap_eV": 1.81, "band_gap_with_spin_orbit_eV": 1.77, "magnetic_order": "none"}, "notes_on_the_results": {"notes": ["The conduction bands are as low at Γ, to within 0.01 eV.", "The remaining notes are on the crystal's structure and ground state.", "The crystal lies 14 meV per atom above another structure of this formula, one built by analogy with a form of Sr₂HfSnO₆, in space group P2_1/c."]}, "run_times": {"this_property": ["HSE06 single point (10 atoms, 4×4×4 k-mesh): 8 s on 16 vCPUs (AMD EPYC).", "HSE06 single point with band energies (10 atoms, 3×3×3 k-mesh, bands at 1 k-point): 7 s on 16 vCPUs (AMD EPYC).", "HSE06+SOC single point with band energies (10 atoms, 3×3×3 k-mesh, bands at 1 k-point): 24 s on 16 vCPUs (AMD EPYC).", "Together these used 10 vCPU-minutes."]}}